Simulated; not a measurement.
{"material": "amorphous SiO₂/largely crystalline HfO₂ with an oxide layer of 75% Ho and 25% U", "family": "dipole layers between amorphous silica and largely crystalline hafnia", "design": {"dopant": "U", "codopant": "Ho", "share": 75}, "added_cations_1e14_per_cm2": {"Ho": 5.44, "U": 1.81}, "method": "Learned potentials made this structure. NEP89 quenched the two films, and PET-MAD relaxed them, and then, with every mass set to 25 u, melted the middle of the stack at 5000 K, held it at 3200 K for 4.5 ps, cooled it to 1400 K in 9 ps and then to 100 K, and relaxed it. r²SCAN in our DFT code at 500 eV (PAW, Γ point, dipole correction) then relaxed it for up to 12 steps, towards 0.12 eV/Å. Atoms tagged 0 stayed where the potentials put them, and those tagged 2 moved as one body. The undoped stacks' and crystalline oxides' values were calculated beforehand in our DFT code, with the same PAW files. A threshold shift is the vacuum step of a blank, which is the same stack with a layer of HfO₂, less this stack's. The learned potential is poor for open 4f shells, so it melted Y in place of Ho, and only the DFT relaxation tells the two apart. There Ho is trivalent, with its 4f electrons held in the core, so their levels are left out of the gap.", "check_against_measurements": "This method missed its check: for six elements, differences between mean shifts were 0.32 V off, where 0.25 was allowed and predicting no change gives 0.44. That supports a large change's direction, and not its size. The other quantities are unchecked. No measured shift was compared for Ho. No measured shift was compared for U.", "limits": "There is no silicon channel, gate metal or fixed charge, and the layer was put at the interface by hand. The potentials have no explicit long-range electrostatics. PET-MAD's energies favour large dipoles more than r²SCAN's do, so it probably exaggerates differences between layers. The slab's free faces can set its gap. The melt's height is fixed by an assumed volume for each oxide, which the added thickness mostly repeats.", "note": "This is one small glass. Its step scatters from glass to glass by 0.6 to 1.2 V, depending on the layer, so only the mean of many is a prediction. A state's shares are as our DFT code divides it among the atoms, and another division would give other shares.", "caution": "Some of these results are doubtful; see the notes after them.", "zero_of_the_shifts": "The blank only adds HfO₂ to HfO₂, which should shift nothing, yet its vacuum step lies 0.26 ± 0.05 V from that of the stack with no layer, for an unknown cause. So the zero of these shifts is unsure by about that much, and those from the blank were mostly more negative than the measured ones. This layer's mean shift is negative from the blank and positive from the stack with no layer, so the calculation doesn't show which way it moves a threshold.", "threshold_shift_of_all_cells_V": {"mean": -0.225, "standard_error": 0.073, "cells": 126, "mean_from_the_stack_with_no_layer": 0.042}, "r2SCAN": {"vacuum_step_hafnia_less_silica_eV": -0.87, "slab_gap_eV": 1.569, "highest_filled_state_shares": {"O": 0.94, "Si": 0.0, "Hf": 0.04, "Ho": 0.01, "U": 0.01}, "lowest_empty_state_shares": {"O": 0.09, "Si": 0.0, "Hf": 0.0, "Ho": 0.0, "U": 0.91}, "threshold_shift_V": -0.714, "largest_force_left_eV_per_angstrom": 0.092, "dopants": {"Ho": {"effective_coordination_number": 5.05, "oxygen_bond_angstrom": 2.249, "share_of_its_oxygens_on_Si": 0.35, "share_of_its_oxygens_on_Hf": 0.58}, "U": {"effective_coordination_number": 5.11, "oxygen_bond_angstrom": 2.044, "share_of_its_oxygens_on_Si": 0.2, "share_of_its_oxygens_on_Hf": 0.5}}, "Si_O_Si_bridges": 42, "oxygens_on_one_Si": 12, "O_O_bonds": 0}, "structure_from_the_learned_potentials": {"cell_angstrom": [10.5, 10.5, 30.0], "elements": "O O Si O O O O Si O O O Si O O O Si O Si Si O O O O O O O Si O Si Si O O O Si O O Si O Si O Si O O O O Si O O Si O Si O O O O Si O O Si O O Si Si O O Si Si O Si Si O O O Hf O Hf O Hf Hf Hf Hf Hf O O O O O Hf O O O O O O O Hf O Hf O Hf O Hf O O Hf O Hf O Hf O O O Hf O O O O Hf O O O O O Hf O Hf Hf O O O Hf O Hf O O O O Hf O Hf O O O O O O Ho U Ho O O O O Ho Ho O O O O O Ho O O U Ho O O", "tags": "01110110011110011111010011011001010100000110011000001100011110110000110111122212122222121112121122212221112212111122212212121121121111112222212111111111111111111111111", "positions_angstrom": [[8.967, 6.445, 8.5], [7.693, 1.569, 13.158], [5.312, 1.496, 17.414], [5.129, 6.859, 9.962], [9.405, 0.626, 8.386], [9.755, 2.578, 11.399], [9.349, 5.048, 10.68], [9.169, 3.607, 6.631], [5.308, 5.463, 5.672], [4.793, 7.731, 14.591], [8.519, 0.049, 11.015], [6.131, 7.741, 10.879], [1.578, 7.483, 15.061], [7.286, 8.563, 8.263], [1.901, 3.538, 7.912], [0.798, 2.04, 11.204], [7.678, 7.456, 10.554], [2.026, 4.313, 9.306], [9.668, 10.424, 9.839], [2.879, 9.419, 10.033], [4.008, 9.13, 7.752], [3.589, 4.782, 9.533], [6.119, 5.39, 8.104], [0.86, 5.498, 9.173], [5.857, 9.336, 10.636], [1.434, 1.868, 12.65], [3.455, 10.267, 8.748], [7.484, 3.821, 11.904], [3.053, 9.267, 11.646], [6.698, 5.622, 6.553], [3.082, 10.198, 5.59], [9.774, 0.052, 13.315], [2.336, 0.606, 7.924], [8.292, 0.122, 12.642], [7.866, 4.524, 6.206], [9.812, 7.399, 13.521], [9.377, 0.523, 6.759], [7.292, 7.122, 6.197], [1.704, 3.716, 6.31], [3.676, 7.601, 5.457], [1.979, 0.696, 6.329], [8.512, 6.034, 15.82], [6.051, 7.169, 12.424], [3.804, 6.419, 7.636], [4.608, 0.813, 9.27], [4.801, 4.162, 14.358], [6.068, 1.601, 11.206], [8.884, 2.026, 6.306], [8.414, 7.812, 9.174], [9.402, 3.874, 8.216], [4.685, 5.792, 8.828], [0.396, 0.261, 6.181], [1.63, 3.202, 10.41], [1.69, 9.391, 12.473], [2.661, 4.949, 5.747], [9.754, 5.168, 9.121], [0.123, 4.007, 5.948], [0.534, 0.639, 10.38], [6.629, 2.552, 12.407], [4.215, 5.431, 13.421], [9.759, 4.263, 13.332], [7.172, 8.71, 6.629], [9.104, 3.992, 11.87], [4.111, 0.004, 11.98], [8.358, 9.813, 6.26], [4.127, 9.036, 6.136], [3.829, 6.07, 6.054], [2.122, 2.226, 5.753], [4.591, 6.98, 13.176], [5.203, 0.332, 10.758], [5.762, 9.239, 5.963], [9.672, 8.819, 9.484], [7.011, 9.025, 16.189], [10.491, 2.947, 18.906], [3.648, 1.729, 17.335], [3.813, 9.474, 23.009], [0.312, 5.593, 24.488], [2.06, 1.638, 24.112], [3.654, 7.412, 16.49], [7.309, 4.23, 23.019], [5.116, 6.419, 20.502], [2.062, 6.89, 24.117], [9.051, 5.641, 22.537], [7.313, 8.038, 24.543], [9.049, 0.39, 22.525], [0.311, 8.036, 24.539], [0.303, 9.525, 20.851], [0.311, 4.227, 23.014], [7.363, 9.657, 20.98], [3.587, 3.414, 15.1], [4.508, 1.791, 20.358], [5.564, 8.36, 22.728], [5.512, 7.091, 17.231], [2.06, 5.64, 22.533], [0.591, 6.795, 19.896], [2.502, 3.616, 16.743], [7.308, 2.785, 24.541], [7.31, 9.476, 23.009], [9.058, 3.114, 22.725], [9.07, 5.692, 20.162], [9.06, 8.36, 22.725], [0.31, 9.475, 23.01], [7.305, 0.343, 24.483], [5.604, 0.126, 18.341], [6.858, 8.42, 18.174], [2.579, 8.357, 17.915], [9.057, 1.64, 24.111], [5.559, 3.114, 22.727], [1.891, 8.631, 19.858], [5.562, 5.642, 22.535], [3.887, 4.481, 20.934], [5.623, 5.144, 19.15], [8.902, 0.419, 20.306], [3.704, 9.614, 15.996], [3.812, 0.34, 24.482], [2.062, 3.111, 22.722], [0.311, 2.784, 24.534], [5.546, 10.45, 20.39], [5.558, 0.391, 22.523], [3.811, 8.035, 24.539], [0.138, 1.746, 20.461], [2.061, 8.361, 22.725], [5.61, 8.249, 19.768], [5.562, 6.889, 24.121], [2.284, 0.034, 19.13], [5.908, 3.214, 20.082], [5.559, 1.636, 24.112], [2.972, 5.558, 16.813], [3.215, 6.983, 20.284], [0.303, 0.343, 24.482], [2.326, 0.03, 17.153], [7.15, 1.615, 20.415], [1.97, 5.338, 20.327], [5.982, 2.85, 18.084], [7.407, 4.511, 20.916], [3.684, 9.659, 20.956], [7.308, 5.594, 24.499], [9.06, 6.891, 24.121], [3.808, 2.783, 24.541], [3.811, 4.227, 23.016], [2.058, 0.388, 22.529], [9.047, 1.58, 18.51], [3.811, 5.593, 24.491], [0.335, 9.646, 17.827], [0.856, 3.836, 15.629], [7.282, 9.54, 13.3], [0.122, 2.184, 14.268], [0.524, 8.969, 14.146], [10.445, 5.702, 14.926], [9.546, 8.912, 15.53], [8.393, 9.702, 18.639], [0.98, 1.866, 17.423], [5.901, 4.729, 15.376], [6.899, 5.119, 17.224], [2.369, 1.426, 20.656], [7.909, 6.835, 18.938], [1.906, 3.889, 18.87], [3.627, 7.813, 12.14], [5.889, 1.291, 15.95], [9.127, 4.44, 18.64], [7.793, 7.675, 14.592], [1.031, 0.189, 15.409], [5.412, 3.055, 13.302], [9.528, 0.179, 16.951], [5.548, 10.053, 14.872], [0.214, 4.393, 20.855], [8.935, 1.455, 15.728]]}, "structure_after_r2SCAN": {"cell_angstrom": [10.5, 10.5, 30.0], "elements": "O O Si O O O O Si O O O Si O O O Si O Si Si O O O O O O O Si O Si Si O O O Si O O Si O Si O Si O O O O Si O O Si O Si O O O O Si O O Si O O Si Si O O Si Si O Si Si O O O Hf O Hf O Hf Hf Hf Hf Hf O O O O O Hf O O O O O O O Hf O Hf O Hf O Hf O O Hf O Hf O Hf O O O Hf O O O O Hf O O O O O Hf O Hf Hf O O O Hf O Hf O O O O Hf O Hf O O O O O O Ho U Ho O O O O Ho Ho O O O O O Ho O O U Ho O O", "tags": "01110110011110011111010011011001010100000110011000001100011110110000110111122212122222121112121122212221112212111122212212121121121111112222212111111111111111111111111", "positions_angstrom": [[8.967, 6.445, 8.5], [7.639, 1.812, 13.045], [4.886, 1.777, 17.126], [5.111, 6.872, 9.946], [9.405, 0.626, 8.386], [9.664, 2.692, 11.435], [9.317, 5.126, 10.663], [9.169, 3.607, 6.631], [5.308, 5.463, 5.672], [4.462, 7.904, 14.406], [8.346, 0.19, 10.889], [6.098, 7.777, 10.843], [1.26, 7.619, 14.938], [7.286, 8.563, 8.263], [1.901, 3.538, 7.912], [0.705, 2.118, 11.241], [7.643, 7.468, 10.549], [2.021, 4.312, 9.309], [9.599, 10.467, 9.848], [2.778, 9.49, 10.003], [4.008, 9.13, 7.752], [3.588, 4.775, 9.529], [6.119, 5.39, 8.104], [0.86, 5.498, 9.173], [5.802, 9.355, 10.579], [1.279, 1.987, 12.714], [3.455, 10.267, 8.748], [7.293, 3.932, 11.676], [2.918, 9.304, 11.602], [6.698, 5.622, 6.553], [3.082, 10.198, 5.59], [9.58, 0.188, 13.136], [2.336, 0.606, 7.924], [8.085, 0.316, 12.505], [7.866, 4.524, 6.206], [9.526, 7.595, 13.38], [9.377, 0.523, 6.759], [7.292, 7.122, 6.197], [1.704, 3.716, 6.31], [3.676, 7.601, 5.457], [1.979, 0.696, 6.329], [8.174, 6.316, 15.676], [5.933, 7.292, 12.414], [3.804, 6.419, 7.636], [4.608, 0.813, 9.27], [4.6, 4.338, 14.214], [5.937, 1.624, 11.242], [8.884, 2.026, 6.306], [8.414, 7.812, 9.174], [9.402, 3.874, 8.216], [4.685, 5.792, 8.828], [0.396, 0.261, 6.181], [1.583, 3.215, 10.413], [1.582, 9.47, 12.452], [2.661, 4.949, 5.747], [9.754, 5.168, 9.121], [0.123, 4.007, 5.948], [0.429, 0.704, 10.445], [6.474, 2.704, 12.327], [4.028, 5.527, 13.193], [9.413, 4.416, 13.302], [7.172, 8.71, 6.629], [8.911, 4.086, 11.803], [4.045, -0.023, 11.991], [8.358, 9.813, 6.26], [4.127, 9.036, 6.136], [3.829, 6.07, 6.054], [2.122, 2.226, 5.753], [4.402, 7.073, 13.032], [5.142, 0.331, 10.766], [5.762, 9.239, 5.963], [9.634, 8.847, 9.55], [6.618, 9.309, 15.952], [9.951, 3.232, 18.579], [3.214, 1.975, 17.083], [3.242, 9.856, 22.713], [-0.259, 5.975, 24.193], [1.489, 2.02, 23.816], [3.246, 7.678, 16.251], [6.738, 4.612, 22.723], [4.535, 6.751, 20.203], [1.49, 7.272, 23.821], [8.48, 6.022, 22.241], [6.742, 8.42, 24.248], [8.478, 0.772, 22.23], [-0.26, 8.418, 24.244], [-0.277, 9.896, 20.565], [-0.26, 4.609, 22.718], [6.797, 10.007, 20.667], [3.342, 3.693, 14.972], [3.943, 2.139, 20.02], [4.993, 8.742, 22.432], [5.101, 7.383, 16.992], [1.489, 6.021, 22.238], [0.028, 7.125, 19.567], [2.17, 3.895, 16.554], [6.738, 3.167, 24.246], [6.74, 9.858, 22.713], [8.486, 3.496, 22.429], [8.532, 6.0, 19.904], [8.489, 8.742, 22.429], [-0.261, 9.857, 22.715], [6.734, 0.725, 24.187], [5.17, 0.415, 18.066], [6.344, 8.745, 17.945], [2.205, 8.693, 17.646], [8.486, 2.022, 23.815], [4.988, 3.496, 22.432], [1.268, 8.966, 19.532], [4.991, 6.024, 22.24], [3.306, 4.848, 20.638], [5.085, 5.462, 18.872], [8.355, 0.767, 20.057], [3.335, 9.844, 15.709], [3.241, 0.722, 24.186], [1.492, 3.493, 22.426], [-0.26, 3.165, 24.239], [4.963, 10.791, 20.12], [4.987, 0.773, 22.228], [3.24, 8.417, 24.244], [-0.406, 2.11, 20.174], [1.49, 8.742, 22.429], [5.051, 8.568, 19.491], [4.992, 7.271, 23.826], [1.79, 0.368, 18.887], [5.365, 3.541, 19.796], [4.988, 2.018, 23.816], [2.586, 5.823, 16.674], [2.629, 7.33, 19.969], [-0.268, 0.725, 24.186], [1.962, 0.258, 16.925], [6.608, 1.979, 20.148], [1.42, 5.671, 20.033], [5.506, 3.145, 17.798], [6.854, 4.866, 20.627], [3.143, 10.016, 20.681], [6.737, 5.975, 24.203], [8.489, 7.273, 23.825], [3.237, 3.165, 24.246], [3.24, 4.609, 22.72], [1.487, 0.77, 22.233], [8.512, 1.843, 18.225], [3.24, 5.975, 24.195], [-0.05, 9.781, 17.7], [0.522, 4.052, 15.471], [7.018, 9.795, 13.143], [-0.223, 2.378, 14.15], [0.23, 9.128, 14.019], [10.063, 5.899, 14.821], [9.188, 9.098, 15.343], [7.984, 9.955, 18.392], [0.435, 2.009, 17.175], [5.677, 4.999, 15.184], [6.529, 5.461, 17.076], [1.816, 1.79, 20.367], [7.391, 7.151, 18.672], [1.386, 4.117, 18.62], [3.456, 7.814, 11.941], [5.438, 1.526, 15.661], [8.568, 4.735, 18.356], [7.442, 7.918, 14.447], [0.686, 0.334, 15.238], [5.261, 3.199, 13.221], [9.131, 0.347, 16.796], [5.155, 10.278, 14.601], [-0.34, 4.752, 20.563], [8.601, 1.565, 15.486]]}, "notes_on_the_results": {"known_limit": "Where our DFT code holds a lanthanide's 4f shell in the core, it uses pslibrary's PAW files with an added f projector. That projector was set by agreement with VASP, so a repeat in VASP isn't wholly independent. "}, "run_times": ["melt and quench of 2 cells with the learned potential PET-MAD, 64 runs (167 atoms): 2,405 to 5,706 s each on 4 vCPUs (AMD EPYC, Intel Xeon).", "r²SCAN relaxation in our DFT code, 128 runs (167 atoms): 357 to 2,439 s each on 16 vCPUs (AMD EPYC, Intel Xeon).", "HSE06 single point in our DFT code, 4 runs (167 atoms): 671 to 1,507 s each on 16 vCPUs (AMD EPYC, Intel Xeon)."]}